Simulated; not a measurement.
{"formula": "CaBe13", "space_group": "Fm-3c", "property": "surface energy and work function", "of": {"face": "(1 1 1)", "termination": "half a plane of Ca, with 3 Be at 0.23 Å beneath it as cut"}, "method": {"name": "r²SCAN on a slab", "program": "dft", "known_error": "In our r²SCAN tests, work functions were 0.2 eV too low on average and up to 0.7 (37 faces of 16 crystals), and five elements' mean surface energies within 21% of measurement; compounds' are untested."}, "notes": ["The surface stress is rough: in our test on one face of a metal, it went from 0.8 to 1.9 N/m with the mesh and the thickness.", "The cut leaves half of one plane on each side, and a face that ends in a whole plane can have very different values.", "The cut breaks 66.0 Be–Be (2.14 to 2.29 Å) and 26.4 Ca–Be (3.02 Å) bonds per nm², for the two new faces together.", "The slab is bare and stoichiometric. A learned potential (PET-OMat) chose its cut and starting positions, from which r²SCAN relaxed it. A reconstruction may have been missed, and no other thickness was tried."], "structure": {"cell": {"a": 10.247}, "sites": [["Ca", "8a", 0.25, 0.25, 0.25], ["Be", "8b", 0, 0, 0], ["Be", "96i", 0, 0.1119, 0.1766]], "relaxed_in": "r²SCAN", "starting_structure": "a calculated one from the Materials Project", "slab": {"atoms": 112, "thickness_A": 11.8, "surface_cell": {"a": 7.25, "b": 12.55, "gamma": 90.0}}}, "values": {"surface_energy_J_per_m2": 2.42, "work_function_eV": 3.77, "tensile_surface_stress_averaged_over_directions_N_per_m": 0.6, "outer_atoms_move_out_from_slab_middle_A": {"Ca": 0.02}}, "ground_state": {"method": "r²SCAN", "program": "dft", "energy_above_hull_meV_per_atom": 0, "magnetic_order": "none"}, "notes_on_the_results": {"notes": ["Another cut of this face gives 2.43 J/m², as the mean of its two sides.", "Another cut of this face gives 2.41 J/m², as the mean of its two sides."]}, "run_times": {"this_property": ["The learned potential PET-OMat, first guess at the structure, which DFT may not use (28 atoms): 9 s on 4 vCPUs (Intel Xeon).", "The learned potential PET-OMat, screening and relaxations of candidate slabs, 4 runs: from 90 s (at most 112 atoms, 1 face) to 6.0 min (at most 200 atoms, 5 faces) on 16 vCPUs (AMD EPYC), summing to 15 min.", "r²SCAN relaxation in a fixed cell, 7 runs (cell with vacuum): from 15 s (56 atoms, 25 k-points, 4 steps) to 2.0 min (112 atoms, 15 k-points, 5 steps) on 16 vCPUs, summing to 6.8 min.", "r²SCAN single point, 11 runs: from 13 s (28 atoms, 704 k-points) to 4.5 min (112 atoms, 40 k-points, cell with vacuum) on 16 vCPUs, summing to 14 min.", "Together these used 9.7 vCPU-hours.", "These runs were for 7 cuts of its faces together."]}}